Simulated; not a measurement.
{"formula": "LiMnCl3", "space_group": "R-3", "property": "relaxed structure and formation energy", "method": {"name": "r²SCAN+U (U = 1.7 eV on Mn)", "program": "dft", "known_error": "On oxides and halides with a U in our tests, it missed measured formation enthalpies by 0.03 eV per atom and volumes by 1% on average. Its competing phases and elements may have used any of our builds. Put on one zero, their energies agreed within 0.13 meV per atom in nine of ten, but about one magnetic run in fifty ended in another state."}, "notes": ["A learned potential took the relaxation's first steps, and DFT finished it. No distortion of lower symmetry was looked for, except any that an order of spins or orbitals brings, so the crystal may be unstable against one.", "The hull is built from a list of measured and predicted phases of these elements, in the same method. Most of those were relaxed by a learned potential and then loosely by DFT, which in a few left the potential's cell as it was.", "The energies of the metals with a U, and of O₂, F₂ and Cl₂, each have a shift that is fitted to measured formation enthalpies.", "The formation energy is relative to bcc Li, Mn's fitted energy and Cl₂'s fitted energy.", "Its gap is called direct or indirect in the zone of the magnetic cell, which is twice as large as the crystal's primitive cell and folds its bands.", "In our tests on five chlorides and bromides, the gap in r²SCAN with a U was up to 1.5 eV too narrow.", "r²SCAN+U can choose the wrong magnetic order, or give one to a crystal that really has none."], "values": {"formation_energy_eV_per_atom": -1.796, "energy_above_hull_meV_per_atom": 13, "band_gap_eV": 4.42, "gap_is_direct": false, "least_direct_gap_eV": 4.47, "density_g_per_cm3": 2.7, "volume_Å3_per_atom": 20.71, "magnetic_order": "antiferromagnetic", "kind_of_order_is_decided_in_this_method": true, "net_moment_μB_per_formula_unit": 0.0, "dimensions_of_bonding": 3, "is_polar": false, "nearest_neighbours_Å": {"Li–Cl": 2.5, "Mn–Cl": 2.51}, "neighbours": {"Li": "6 Cl (3 at 2.50 and 3 at 2.71 Å) [LiCl₆ octahedron, angles 80 to 101°]", "Mn": "6 Cl (3 at 2.51 and 3 at 2.58 Å) [MnCl₆ octahedron, angles 85 to 96°]", "Cl": "2 Li at 2.50 and 2.71 Å and 2 Mn at 2.51 and 2.58 Å"}, "shortest_distances_of_other_pairs_Å": {"Li–Mn": 3.45, "Mn–Mn": 3.71, "Li–Li": 3.75}, "lowest_mixture_of_other_formulas": [{"formula": "Li2MnCl4", "space_group": "Imma", "share_of_atoms": 0.7, "formation_energy_eV_per_atom": -1.883, "structure_is_from": "the Materials Project"}, {"formula": "MnCl2", "space_group": "R-3m", "share_of_atoms": 0.3, "formation_energy_eV_per_atom": -1.637, "structure_is_from": "the Materials Project"}], "energy_above_that_mixture_meV_per_atom": 13}, "structure": {"cell": {"a": 6.389, "c": 17.578}, "sites": [["Li", "6c", 0, 0, 0.147], ["Mn", "6c", 0, 0, 0.3433], ["Cl", "18f", 0.0063, 0.3172, 0.2507]], "relaxed_in": "r²SCAN+U (U = 1.7 eV on Mn)", "before_relaxation": {"source": "a calculated one, made by putting other elements into a structure from the Materials Project or the Crystallography Open Database and relaxing it with the learned potential PET-OMat", "space_group": "R-3", "cell": {"a": 6.373, "c": 17.814}, "sites": [["Li", "6c", 0, 0, 0.1457], ["Mn", "6c", 0, 0, 0.3416], ["Cl", "18f", 0.009, 0.3196, 0.2516]]}}, "notes_on_the_results": {"notes": ["Through its 6 Cl, Li shares a face with 1 Mn, edges with 3 Li, and corners with 9 Mn. Through its 6 Cl, Mn shares a face with 1 Li, edges with 3 Mn, and corners with 9 Li.", "Another structure of this formula, one built by analogy with a form of KMnCl₃, in space group Pnma, lies 44 meV per atom above the crystal.", "The relaxed crystal is itself among the listed phases, one built by analogy.", "Occupations of the d shells' natural orbitals, out of 1 for each spin, with U = 1.7 eV on Mn: Mn, majority 1.00 × 5 and minority 0.09 × 2, 0.02 × 3."]}, "run_times": {"relaxation_and_ground_state": ["r²SCAN+U single point, 7 runs (spin-polarised): from 6 s (10 atoms, 3×3×3 k-mesh, light settings) to 13 s (10 atoms, 4×4×4 k-mesh, light settings) on 4 vCPUs (Intel Xeon), summing to 70 s.", "r²SCAN+U single point, 7 runs (spin-polarised): from 9 s (20 atoms, 32 k-points, light settings) to 13 s (10 atoms, 6×6×6 k-mesh) on 16 vCPUs, summing to 77 s.", "r²SCAN+U relaxation (10 atoms, 4×4×4 k-mesh, spin-polarised, 5 steps): 6 s on 16 vCPUs (Intel Xeon).", "r²SCAN+U single point with band energies, 3 runs (20 atoms, 108 k-points, spin-polarised): from 15 s (bands at 15 k-points) to 33 s (bands at 51 k-points) on 16 vCPUs (Intel Xeon), summing to 71 s.", "Together these used 46 vCPU-minutes."]}}